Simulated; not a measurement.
{"formula": "Ba3SrP2N6", "space_group": "P-3m1", "property": "band gap under pressure", "method": {"name": "r²SCAN, from cells of slightly less and more volume with the shape and atoms relaxed, at 0 K", "program": "dft", "known_error": "In our tests of r²SCAN on nine mostly stiff crystals without moments, the gap's dE/d ln V was on average 1.0 eV from the measured one and its dE/dP 7 meV per GPa, though a soft crystal's error per GPa can be many times that."}, "caution": "Some of these results are doubtful; see the notes after them.", "values": {"gap_slope_with_pressure_meV_per_GPa": 41.6, "gap_slope_with_log_volume_eV": -2.74, "least_direct_gap_slope_with_log_volume_eV": -2.74, "hydrostatic_bulk_modulus_GPa": 65.8}, "structure": {"cell": {"a": 6.107, "c": 7.198}, "sites": [["Ba", "1a", 0, 0, 0], ["Ba", "2d", "1/3", "2/3", 0.2928], ["Sr", "1b", 0, 0, 0.5], ["P", "2d", "1/3", "2/3", 0.7387], ["N", "6i", 0.1842, 0.8158, 0.7308]], "relaxed_in": "r²SCAN", "starting_structure": "a calculated one from the Alexandria database"}, "ground_state": {"method": "r²SCAN", "program": "dft", "energy_above_hull_meV_per_atom": 65, "band_gap_eV": 0.97, "magnetic_order": "none"}, "notes_on_the_results": {"notes": ["With 2% less and more volume (steps of 0.02 in ln V), and the shape and atoms relaxed, the pressure changes by +1.38 and −1.26 GPa, which is a bulk modulus of 65.8 GPa. Each 1% of volume changes a by 0.19% and c by 0.63%.", "The r²SCAN gap changes by +55 meV when squeezed and by −54 meV when stretched, so dE/d ln V is −2.74 eV and dE/dP is 41.6 meV per GPa.", "The gap stays direct, so the least direct gap has nearly the same slope.", "In this method a strain lowers the structure's energy, so it is mechanically unstable, and these results are for it with its symmetry kept.", "The remaining notes are on the crystal's structure and ground state.", "At its size, the gap in r²SCAN is typically 20 to 40% too narrow, by our tests, and can be under half the real one."]}, "run_times": {"this_property": ["r²SCAN relaxation in a fixed cell, 5 runs (12 atoms, 180 k-points): from 5 s (3 steps) to 15 s (4 steps) on 16 vCPUs, summing to 42 s.", "r²SCAN single point with band energies, 3 runs (12 atoms, bands at 35 k-points): from 12 s (4×4×4 k-mesh) to 15 s (5×5×5 k-mesh) on 4 vCPUs (Intel Xeon), summing to 41 s.", "Together these used 14 vCPU-minutes."]}}